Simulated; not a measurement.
{"formula": "NiPd4Al", "space_group": "Cmmm", "property": "magnetocrystalline anisotropy and orbital moments", "method": {"name": "r²SCAN with spin–orbit coupling, in the projected form, by second variation, summed by tetrahedra", "program": "dft", "known_error": "On 20 ferromagnetic metals in our tests, given their measured structures and orders, it had the measured easy direction for 16 and the anisotropy constant within a factor of two for 10, but another order can reverse its sign. r²SCAN has no unique form for spins that can tilt. On 60 random magnets with small cells, in the DFT code but with smearing, older PAW data and coarser k-meshes, the spin–orbit part in its multicollinear form, which we trust less, differed from the projected form's by a median of 21%, and had the other sign for 6. In the projected form, second variation came within 10% of self-consistent runs for 56 of the 58 of those that had both."}, "notes": ["The anisotropy is for 0 K, and includes the dipolar energy. We haven't tested the orbital moments against measurements.", "An element's sites are numbered as they come in the structure.", "The remaining notes are on the crystal's structure and ground state.", "r²SCAN can give a metal moments that are too large, or that the real one lacks, and can choose the wrong order."], "values": {"anisotropy_constant_MJ_per_m3": 0.17, "anisotropy_energy_meV_per_magnetic_atom": 0.086, "easy_axis": "b", "hard_axis": "c", "direction_is_clear_of_the_k_point_error": true, "orbital_moments_μB": {"spins along b": {"Ni": 0.061, "Pd1": 0.012, "Pd2": 0.006}, "spins along a": {"Ni": 0.07, "Pd1": 0.007, "Pd2": 0.007}}}, "structure": {"cell": {"a": 3.989, "b": 10.472, "c": 3.994}, "sites": [["Ni", "2a", 0, 0, 0], ["Pd", "4i", 0, 0.3456, 0], ["Pd", "4j", 0, 0.1541, 0.5], ["Al", "2c", 0.5, 0, 0.5]], "relaxed_in": "r²SCAN", "starting_structure": "a calculated one from the Alexandria database"}, "ground_state": {"method": "r²SCAN", "program": "dft", "energy_above_hull_meV_per_atom": 6, "magnetic_order": "antiferromagnetic"}, "notes_on_the_results": {"notes": ["In the calculated order, spins are parallel out to 3.99 Å, and opposed in all of the Ni–Ni pairs at 5.60 Å and in none at 5.65 Å. The real crystal's pattern can be another.", "Spin–orbit coupling is added to the collinear state by second variation. In r²SCAN the spin moments within atomic spheres are Ni ±0.91, Pd1 ±0.10, Pd2 ±0.06 μB.", "The easiest direction is b. Spins along a cost 0.086 meV per magnetic atom more, and along c, the hardest, 0.113. The barrier between the first two is K = 0.166 MJ/m³, to within about 0.040 from the k-points and how they are summed.", "In meV per magnetic atom, the energy along a less that along b is made of +0.080 from spin–orbit coupling in second variation with smearing, +0.012 from removing the smearing and −0.005 from the dipolar fields between the atoms (without a sample's shape). Half the change in each element's spin–orbit energy is Ni +0.110, Pd −0.030, Al +0.000. That splits what two elements cause together equally between them, and would add up to the first part if second order were exact.", "Orbital moments are means over a site's atoms, projected on orthogonalised (Löwdin) atomic orbitals, in second variation, and positive where parallel to the atom's spin.", "The dipolar part is summed over the spin density of the run without spin–orbit coupling. It leaves out each atom's field on itself, taking an atom to be all the points that lie nearest to it.", "In its projected form, r²SCAN sees the spin density only along the direction that is being tested, so a tilt of the spins away from that direction has no exchange field.", "The finest k-mesh has 2,304 points. The directions' energies are summed on it by tetrahedra, which have no smearing but converge more slowly with the k-mesh. The density, the spin and orbital moments and the elements' shares have a Gaussian smearing of 0.1 eV. The PAW data and the cutoff, of 528 eV, are the defaults of the DFT code."]}, "run_times": {"this_property": ["r²SCAN single point (12 atoms, 288 k-points, spin-polarised): 14 s on 8 vCPUs (Intel Xeon).", "NumPy and SciPy, dipolar sum over the spin density: 2 s on 8 vCPUs (Intel Xeon).", "r²SCAN single point with force-theorem magnetic anisotropy, continued from the converged state (12 atoms, 288 k-points, 2,304-point k-mesh for the non-self-consistent bands, spin-polarised): 2.8 min on 8 vCPUs (Intel Xeon).", "Together these used 25 vCPU-minutes."]}}